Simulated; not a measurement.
{"formula": "NbTeI3", "space_group": "P2/c", "property": "orbital make-up of the electronic states", "method": {"name": "r²SCAN+rVV10, with Löwdin's projections of the states", "program": "our DFT code", "known_error": "In our tests on 61 crystals, our DFT code and VASP agreed within 0.05 eV on a centre and 1 point on a share nine times in ten, but another choice of orbitals often changes a share by 10 to 60% of itself, and typically moves a centre by 0.1 eV, or by 0.3 for an early metal's d and 0.7 for a metal's p."}, "notes": ["Our DFT code projects the states on free atoms' orbitals, made orthogonal by Löwdin's method, and our own script averages over energy, so counts and shares are approximate.", "A shell's centre is the mean energy of the middle 80% of its filled states, over all its element's atoms, and its marks are the means around their 10% and 90% points. Its count includes its share of the bonds, so a formally empty shell has one too.", "Energies are from the valence-band top, and states are counted down to −17 eV. A shell may have gaps between its marks, so its centre is a mean and needn't be a level. Weight in a distant band can pull a mark far out, and the centre too.", "The shares of the highest filled and the lowest empty state are means over any states that are degenerate with them. Those within 0.3 eV can differ, since a flatter band nearby can outweigh that state.", "The rest of the states lies in shells that aren't named, such as most elements' outer s, or in no orbital, as between the atoms. Most metals' empty p shells aren't projected on, so their neighbours' counts and shares take in part of that weight.", "These states are calculated without spin–orbit coupling, which would split I 5p and Te 5p."], "caution": "The crystal's structure or ground state is in some doubt; see the notes after the results.", "structure": {"cell": {"a": 7.162, "b": 7.465, "c": 13.511, "beta": 98.52}, "sites": [["Nb", "4g", 0.0654, 0.1443, 0.1531], ["Te", "4g", 0.1762, 0.4156, 0.3023], ["I", "4g", 0.1509, 0.1883, 0.5449], ["I", "4g", 0.2596, 0.0621, 0.8074], ["I", "4g", 0.3642, 0.2955, 0.0705]], "relaxed_in": "r²SCAN+rVV10", "starting_structure": "a calculated one from the Materials Project"}, "values": {"filled_shells": {"Nb 4d": {"electrons_per_atom": 4.1, "centre_eV": -2.62, "lower_mark_eV": null, "upper_mark_eV": -0.5}, "Te 5s": {"electrons_per_atom": 1.9, "centre_eV": -11.12, "lower_mark_eV": -12.9, "upper_mark_eV": -6.6}, "Te 5p": {"electrons_per_atom": 3.9, "centre_eV": -2.93, "lower_mark_eV": -5.4, "upper_mark_eV": -0.8}, "I 5p": {"electrons_per_atom": 5.2, "centre_eV": -2.53, "lower_mark_eV": -4.4, "upper_mark_eV": -0.8}}, "shares_within_0.3_eV_of_the_valence_band_top_percent": {"Nb 4d": 43, "I 5p": 41, "Te 5p": 13, "the rest": 2}, "shares_within_0.3_eV_of_the_conduction_band_bottom_percent": {"Nb 4d": 76, "I 5p": 16, "Te 5p": 4, "the rest": 3}, "shares_of_the_highest_filled_state_percent": {"I 5p": 47, "Nb 4d": 30, "Te 5p": 21, "the rest": 2}, "shares_of_the_lowest_empty_state_percent": {"Nb 4d": 82, "I 5p": 10, "Te 5p": 5, "the rest": 3}}, "ground_state": {"method": "r²SCAN+rVV10", "program": "our DFT code", "energy_above_hull_meV_per_atom": 0, "magnetic_order": "none"}, "notes_on_the_results": {"notes": ["Part of Nb 4d lies far down, among the s bands, which pull its lower mark down to −7.0 eV, so that isn't given as a value.", "The remaining notes are on the crystal's structure and ground state.", "At its size, the gap in r²SCAN+rVV10 is typically 20 to 40% too narrow, by our tests, and can be under half the real one."]}, "run_times": {"this_property": ["Our DFT code, r²SCAN+rVV10 single point with density of states (20 atoms, 48 k-points, 320-point k-mesh for the density of states): 2.2 min on 16 vCPUs (AMD EPYC)."]}}